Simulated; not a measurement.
{"formula": "Tm2O2(CN2)", "space_group": "P-3m1", "property": "band gap under pressure", "method": {"name": "r²SCAN, from cells of slightly less and more volume with the shape and atoms relaxed, at 0 K", "program": "our DFT code", "known_error": "In our tests of r²SCAN on nine mostly stiff crystals without moments, the gap's dE/d ln V was on average 1.0 eV from the measured one and its dE/dP 7 meV per GPa, though a soft crystal's error per GPa can be many times that; none of those tests used our PAW files with 4f in the core."}, "notes": ["With 4f held in the core, the band edges are those of the other electrons, and the real crystal may have a 4f level between them.", "The remaining notes are on the crystal's structure and ground state.", "Tm is calculated as trivalent, with its 4f electrons held in the core, so their moment and levels are left out. Its PAW file is pslibrary's, regenerated with an added f projector that was set by agreement with VASP.", "Tm's empty 4f level may really lie below the conduction band, and narrow the gap.", "The gap in r²SCAN is usually too narrow, unless a real 4f level lies inside it."], "structure": {"cell": {"a": 3.628, "c": 8.085}, "sites": [["Tm", "2d", "1/3", "2/3", 0.3242], ["C", "1a", 0, 0, 0], ["O", "2d", "1/3", "2/3", 0.6024], ["N", "2c", 0, 0, 0.1517]], "relaxed_in": "r²SCAN", "starting_structure": "a calculated one from the Materials Project"}, "values": {"gap_slope_with_pressure_meV_per_GPa": 14.0, "gap_slope_with_log_volume_eV": -1.99, "least_direct_gap_slope_with_log_volume_eV": -2.18, "hydrostatic_bulk_modulus_GPa": 142}, "ground_state": {"method": "r²SCAN", "program": "our DFT code", "energy_above_hull_meV_per_atom": 0, "band_gap_eV": 4.44, "magnetic_order_without_4f_moments": "none"}, "notes_on_the_results": {"notes": ["With 2% less and more volume (steps of 0.02 in ln V), and the shape and atoms relaxed, the pressure changes by +2.97 and −2.72 GPa, which is a bulk modulus of 142 GPa. Each 1% of volume changes a by 0.38% and c by 0.25%.", "The r²SCAN gap changes by +39 meV when squeezed and by −40 meV when stretched, so dE/d ln V is −1.99 eV and dE/dP is 14.0 meV per GPa.", "The least direct gap changes by +43 meV when squeezed and by −44 meV when stretched, so its dE/d ln V is −2.18 eV and its dE/dP is 15.3 meV per GPa.", "The remaining notes are on the crystal's structure and ground state.", "An estimate puts this formula's other structure higher. It rests on a stored DFT result in VASP's r²SCAN, shifted by a fit to the scale of our DFT code's r²SCAN. Only the shift depends on a structure that a learned potential relaxed."]}, "run_times": {"this_property": ["Our DFT code, r²SCAN relaxation in a fixed cell, 5 runs (7 atoms, 500 k-points): from 9 s (3 steps) to 36 s (5 steps) on 4 vCPUs (AMD EPYC), summing to 89 s.", "Our DFT code, r²SCAN single point with band energies, 3 runs (7 atoms, 144 k-points): from 6 s to 7 s (both of those: bands at 52 k-points) on 4 vCPUs (AMD EPYC), summing to 20 s.", "Together these used 7.3 vCPU-minutes."]}}